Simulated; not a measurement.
{"pair": "C–Hg", "atomic_numbers": [6, 80], "series": ["Short-range repulsion between C and another atom", "Short-range repulsion between Hg and another atom"], "about": "The energy of two neutral atoms as they're pushed together, over that of the separate atoms in the same method. It sets how an ion scatters and slows in plasma etching, sputtering and implantation. Each value is that of the lowest electronic state found with the nuclei at rest. A real collision can be too fast to stay in that state, and can eject electrons, and in a solid the neighbours change the last few eV.", "method": "All-electron calculations in PySCF, spin-unrestricted, with scalar relativity (spin-free X2C), Gaussian nuclei, density fitting and no spin–orbit coupling. The basis is Dyall's uncontracted all-electron triple-zeta one, to which we added even-tempered diffuse functions, and d and f functions in its gaps. It has no counterpoise correction. Of the functionals, r²SCAN is the main one, and only ωB97M-V has a term for dispersion.", "search": "At each distance r²SCAN searched the spins and the numbers of filled σ, π, δ and φ orbitals, in the like double-zeta basis, with real orbitals and the symmetry C2v. It moved one electron at a time, tried the neighbouring distances' configurations and orbitals, and tried opposite spins on the two atoms. The other methods ranked up to twelve of its configurations within 2 eV of its lowest, in that basis. Its own lowest few and each of theirs were then run in the triple-zeta basis, where each method gives its lowest. They all start from r²SCAN's orbitals, so they can miss a state that it puts higher or lacks, as where Hartree–Fock would part the two spins further, or slide into another of the same symmetry. No solution's stability was tested, so one may be a saddle point, and too high. For each free atom, up to eight within 2 eV were run in every method. A d-block atom was also run from every high-spin filling of its s and d orbitals, and of their hybrids. Under about 100 eV, Hartree–Fock then made a like search of its own for the pair, and gives the lower of its two results. MP2 and CCSD(T) weren't run on that search's states.", "correlated_methods": "CCSD(T) is unrestricted MP2 in the triple-zeta basis, plus the difference between CCSD(T) and MP2 in the double-zeta one, without its highest empty orbitals. For the pair it's the lowest over the configurations that are lowest in r²SCAN, ωB97M-V or MP2. A run with an amplitude over 0.6 has broken down, and isn't counted, for the pair or for an atom. CCSD(T) also needs the same Hartree–Fock determinant in both bases. So under 100 eV it isn't given where a jump in the difference between their MP2 correlation energies suggests otherwise, as at about 0.2% of points. MP2 and CCSD(T) correlate the outer 16 of the 86 electrons, and are given only at distances where a gap still lies between those and the rest. In MP2 tests of four heavy pairs that freeze shallow shells, that raised the repulsion by up to 4% at 20 to 110 eV, and by up to 16% at a few eV.", "formulas": "ZBL, Kr–C and Molière aren't calculations of this pair. They're the general screened Coulomb formulas that simulators of sputtering and implantation use, with the last two on Firsov's screening length, as in SDTrimSP's manual (Mutzke et al., report IPP 2019-02).", "numerical_checks": "A sample of 89 pairs was searched again, about twice as widely. Atoms with open d shells are the hardest to search, and there is one such atom in 39 of those pairs, and two in 14. Of the sample's 1845 distances, the second search was over 0.05 eV lower at 5 (at worst by 0.08 eV, for Mg–La at 2.2 Å, or 4% of its energy of 2.11 eV), and the first at 4 (at worst by 0.12 eV, for Br–Zr at 2 Å, or 7.1% of its energy of -1.67 eV). At 24 test geometries of 12 pairs, a much finer grid, exact integrals on the same density, and dropping fewer nearly dependent functions each moved r²SCAN's repulsion by at most 0.004 eV, and at most 0.7%.", "lab_check": "This sort of pair hasn't been checked against measurements, which we have only for pairs of noble gases. Pairs of noble gases missed our check against 26 curves of 14 pairs, which were fitted to the scattering of fast beams between 1954 and 1974, and mostly come from one review (Leonas, Sov. Phys. Usp. 15, 266 (1973)). At the middles of those curves, from 0.4 to 78 eV, r²SCAN's closest approach is off by a mean 5.4% (the mark was 5%, the signed mean is +3.7% and the worst 13%), CCSD(T)'s by 5.4% and the ZBL formula's by 9.7%. In its changes between pairs, of a mean 0.61 Å, r²SCAN is off by 21% (the mark was a third), with the right sign in 219 of the 222 over 0.1 Å.", "free_atoms_in_r²SCAN": {"C": {"spin": 2, "highest_filled_level_eV": -6.57}, "Hg": {"spin": 0, "highest_filled_level_eV": -7.01}}, "energies_eV": [{"distance_Å": 0.2, "r²SCAN": 7572.3, "LDA": 7566.0, "PBE0": 7570.7, "ωB97M-V": 7571.6, "Hartree–Fock": 7570.0, "MP2": 7569.5, "CCSD(T)": 7569.9, "ZBL": 8545.3, "Kr–C": 7936.1, "Molière": 7744.7}, {"distance_Å": 0.25, "r²SCAN": 4687.2, "LDA": 4680.5, "PBE0": 4686.4, "ωB97M-V": 4687.7, "Hartree–Fock": 4688.3, "MP2": 4688.0, "CCSD(T)": 4688.3, "ZBL": 5267.4, "Kr–C": 4887.4, "Molière": 4896.4}, {"distance_Å": 0.3, "r²SCAN": 3073.5, "LDA": 3067.0, "PBE0": 3073.2, "ωB97M-V": 3074.3, "Hartree–Fock": 3076.8, "MP2": 3076.5, "CCSD(T)": 3076.8, "ZBL": 3436.7, "Kr–C": 3186.5, "Molière": 3307.5}, {"distance_Å": 0.35, "r²SCAN": 2077.6, "LDA": 2072.1, "PBE0": 2077.2, "ωB97M-V": 2077.8, "Hartree–Fock": 2079.8, "MP2": 2079.5, "CCSD(T)": 2079.7, "ZBL": 2338.9, "Kr–C": 2163.6, "Molière": 2338.1}, {"distance_Å": 0.4, "r²SCAN": 1450.4, "LDA": 1445.5, "PBE0": 1450.0, "ωB97M-V": 1450.4, "Hartree–Fock": 1452.0, "MP2": 1451.8, "CCSD(T)": 1452.0, "ZBL": 1645.2, "Kr–C": 1515.3, "Molière": 1706.4}, {"distance_Å": 0.45, "r²SCAN": 1045.3, "LDA": 1040.7, "PBE0": 1045.0, "ωB97M-V": 1045.4, "Hartree–Fock": 1046.9, "MP2": 1046.8, "CCSD(T)": 1046.9, "ZBL": 1188.3, "Kr–C": 1088.1, "Molière": 1274.3}, {"distance_Å": 0.5, "r²SCAN": 771.9, "LDA": 768.0, "PBE0": 771.8, "ωB97M-V": 772.4, "Hartree–Fock": 773.7, "MP2": 773.9, "CCSD(T)": 774.1, "ZBL": 877.3, "Kr–C": 797.6, "Molière": 968.0}, {"distance_Å": 0.6, "r²SCAN": 434.4, "LDA": 430.9, "PBE0": 434.2, "ωB97M-V": 434.7, "Hartree–Fock": 436.3, "MP2": 436.0, "CCSD(T)": 436.3, "ZBL": 503.4, "Kr–C": 450.5, "Molière": 578.9}, {"distance_Å": 0.7, "r²SCAN": 249.0, "LDA": 246.2, "PBE0": 248.8, "ωB97M-V": 249.2, "Hartree–Fock": 250.4, "MP2": 249.9, "CCSD(T)": 250.3, "ZBL": 304.3, "Kr–C": 268.0, "Molière": 357.8}, {"distance_Å": 0.8, "r²SCAN": 146.4, "LDA": 144.0, "PBE0": 146.3, "ωB97M-V": 146.5, "Hartree–Fock": 147.8, "MP2": 146.9, "CCSD(T)": 147.4, "ZBL": 191.2, "Kr–C": 165.8, "Molière": 226.1}, {"distance_Å": 0.9, "r²SCAN": 88.42, "LDA": 86.36, "PBE0": 88.35, "ωB97M-V": 88.49, "Hartree–Fock": 90.06, "MP2": 88.71, "CCSD(T)": 89.27, "ZBL": 123.7, "Kr–C": 105.6, "Molière": 145.3}, {"distance_Å": 1.0, "r²SCAN": 54.42, "LDA": 52.56, "PBE0": 54.43, "ωB97M-V": 54.55, "Hartree–Fock": 56.5, "MP2": 54.62, "CCSD(T)": 55.28, "ZBL": 82.06, "Kr–C": 68.78, "Molière": 94.53}, {"distance_Å": 1.1, "r²SCAN": 33.69, "LDA": 32.0, "PBE0": 33.78, "ωB97M-V": 33.92, "Hartree–Fock": 36.18, "MP2": 33.86, "CCSD(T)": 34.58, "ZBL": 55.55, "Kr–C": 45.58, "Molière": 62.14}, {"distance_Å": 1.2, "r²SCAN": 20.68, "LDA": 19.15, "PBE0": 20.85, "ωB97M-V": 21.03, "Hartree–Fock": 23.44, "MP2": 20.86, "CCSD(T)": 21.59, "ZBL": 38.28, "Kr–C": 30.6, "Molière": 41.19}, {"distance_Å": 1.3, "r²SCAN": 12.4, "LDA": 11.02, "PBE0": 12.62, "ωB97M-V": 12.86, "Hartree–Fock": 15.26, "MP2": 12.64, "CCSD(T)": 13.31, "ZBL": 26.81, "Kr–C": 20.76, "Molière": 27.49}, {"distance_Å": 1.4, "r²SCAN": 7.113, "LDA": 5.887, "PBE0": 7.37, "ωB97M-V": 7.66, "Hartree–Fock": 9.941, "MP2": 7.462, "CCSD(T)": 8.006, "ZBL": 19.06, "Kr–C": 14.2, "Molière": 18.46}, {"distance_Å": 1.5, "r²SCAN": 3.769, "LDA": 2.676, "PBE0": 4.038, "ωB97M-V": 4.365, "Hartree–Fock": 6.441, "MP2": 4.097, "CCSD(T)": 4.593, "ZBL": 13.73, "Kr–C": 9.782, "Molière": 12.46}, {"distance_Å": 1.6, "r²SCAN": 1.686, "LDA": 0.709, "PBE0": 1.948, "ωB97M-V": 2.295, "Hartree–Fock": 4.01, "MP2": 2.085, "CCSD(T)": 2.443, "ZBL": 10.02, "Kr–C": 6.775, "Molière": 8.444}, {"distance_Å": 1.8, "r²SCAN": -0.321, "LDA": -1.103, "PBE0": -0.094, "ωB97M-V": 0.242, "Hartree–Fock": 1.341, "MP2": 0.18, "CCSD(T)": 0.301, "ZBL": 5.518, "Kr–C": 3.293, "Molière": 3.924}, {"distance_Å": 2.0, "r²SCAN": -0.916, "LDA": -1.537, "PBE0": -0.727, "ωB97M-V": -0.435, "Hartree–Fock": 0.332, "MP2": -0.308, "CCSD(T)": -0.406, "ZBL": 3.159, "Kr–C": 1.623, "Molière": 1.847}], "closest_approach": {"about": "The turning point of a head-on collision with that energy in the centre-of-mass frame, by interpolating each method's energies.", "values": [{"energy_eV": 1, "distance_Å": {"r²SCAN": 1.647, "LDA": 1.581, "PBE0": 1.667, "ωB97M-V": 1.699, "Hartree–Fock": 1.847, "MP2": 1.683, "CCSD(T)": 1.709, "ZBL": 2.451, "Kr–C": 2.139, "Molière": 2.165}, "formulas'_errors_in_%_of_r²SCAN's_distance": {"ZBL": 48.8, "Kr–C": 29.8, "Molière": 31.4}, "of_the_methods_but_Hartree–Fock": {"spread_in_%_of_r²SCAN's_distance": 7.8, "against_ZBL": "all stop the atoms closer together"}}, {"energy_eV": 3, "distance_Å": {"r²SCAN": 1.531, "LDA": 1.487, "PBE0": 1.544, "ωB97M-V": 1.56, "Hartree–Fock": 1.656, "MP2": 1.548, "CCSD(T)": 1.569, "ZBL": 2.019, "Kr–C": 1.826, "Molière": 1.871}, "formulas'_errors_in_%_of_r²SCAN's_distance": {"ZBL": 31.8, "Kr–C": 19.2, "Molière": 22.2}, "of_the_methods_but_Hartree–Fock": {"spread_in_%_of_r²SCAN's_distance": 5.4, "against_ZBL": "all stop the atoms closer together"}}, {"energy_eV": 10, "distance_Å": {"r²SCAN": 1.34, "LDA": 1.317, "PBE0": 1.344, "ωB97M-V": 1.349, "Hartree–Fock": 1.399, "MP2": 1.345, "CCSD(T)": 1.357, "ZBL": 1.601, "Kr–C": 1.494, "Molière": 1.556}, "formulas'_errors_in_%_of_r²SCAN's_distance": {"ZBL": 19.5, "Kr–C": 11.5, "Molière": 16.2}, "of_the_methods_but_Hartree–Fock": {"spread_in_%_of_r²SCAN's_distance": 3.0, "against_ZBL": "all stop the atoms closer together"}}, {"energy_eV": 30, "distance_Å": {"r²SCAN": 1.124, "LDA": 1.113, "PBE0": 1.125, "ωB97M-V": 1.126, "Hartree–Fock": 1.143, "MP2": 1.125, "CCSD(T)": 1.13, "ZBL": 1.268, "Kr–C": 1.205, "Molière": 1.278}, "formulas'_errors_in_%_of_r²SCAN's_distance": {"ZBL": 12.8, "Kr–C": 7.2, "Molière": 13.7}, "of_the_methods_but_Hartree–Fock": {"spread_in_%_of_r²SCAN's_distance": 1.6, "against_ZBL": "all stop the atoms closer together"}}, {"energy_eV": 100, "distance_Å": {"r²SCAN": 0.875, "LDA": 0.871, "PBE0": 0.875, "ωB97M-V": 0.875, "Hartree–Fock": 0.878, "MP2": 0.876, "CCSD(T)": 0.877, "ZBL": 0.951, "Kr–C": 0.912, "Molière": 0.987}, "formulas'_errors_in_%_of_r²SCAN's_distance": {"ZBL": 8.7, "Kr–C": 4.3, "Molière": 12.8}, "of_the_methods_but_Hartree–Fock": {"spread_in_%_of_r²SCAN's_distance": 0.7, "against_ZBL": "all stop the atoms closer together"}}, {"energy_eV": 300, "distance_Å": {"r²SCAN": 0.666, "LDA": 0.664, "PBE0": 0.666, "ωB97M-V": 0.666, "Hartree–Fock": 0.667, "MP2": 0.667, "CCSD(T)": 0.667, "ZBL": 0.703, "Kr–C": 0.678, "Molière": 0.738}, "formulas'_errors_in_%_of_r²SCAN's_distance": {"ZBL": 5.5, "Kr–C": 1.7, "Molière": 10.8}, "of_the_methods_but_Hartree–Fock": {"spread_in_%_of_r²SCAN's_distance": 0.4, "against_ZBL": "all stop the atoms closer together"}}, {"energy_eV": 1000, "distance_Å": {"r²SCAN": 0.4571, "LDA": 0.4564, "PBE0": 0.4571, "ωB97M-V": 0.4571, "Hartree–Fock": 0.4574, "MP2": 0.4574, "CCSD(T)": 0.4574, "ZBL": 0.478, "Kr–C": 0.4633, "Molière": 0.4939}, "formulas'_errors_in_%_of_r²SCAN's_distance": {"ZBL": 4.6, "Kr–C": 1.4, "Molière": 8.1}, "of_the_methods_but_Hartree–Fock": {"spread_in_%_of_r²SCAN's_distance": 0.2, "against_ZBL": "all stop the atoms closer together"}}, {"energy_eV": 3000, "distance_Å": {"r²SCAN": 0.303, "LDA": 0.3027, "PBE0": 0.303, "ωB97M-V": 0.303, "Hartree–Fock": 0.3031, "MP2": 0.3031, "CCSD(T)": 0.3031, "ZBL": 0.3171, "Kr–C": 0.3075, "Molière": 0.3135}, "formulas'_errors_in_%_of_r²SCAN's_distance": {"ZBL": 4.7, "Kr–C": 1.5, "Molière": 3.5}, "of_the_methods_but_Hartree–Fock": {"spread_in_%_of_r²SCAN's_distance": 0.1, "against_ZBL": "all stop the atoms closer together"}}]}, "momentum_transfer_cross_section": {"about": "The classical scattering integral of 1 − cos θ over the impact area, at that energy in the centre-of-mass frame, by our own quadrature. A calculated curve counts only where it's positive, so the pair's attraction is left out. The nuclear stopping is the energy that the moving atom loses to one at rest, integrated over the impact area, and so is that area times half its loss in a head-on collision. It's for the elements' mean masses, and leaves out electronic stopping.", "values": [{"energy_eV": 100, "area_Å²": {"r²SCAN": 2.84, "LDA": 2.81, "PBE0": 2.84, "ωB97M-V": 2.84, "Hartree–Fock": 2.87, "MP2": 2.84, "CCSD(T)": 2.85, "ZBL": 3.4, "Kr–C": 3.12, "Molière": 3.61}, "formulas'_errors_in_%_of_r²SCAN's_area": {"ZBL": 19.7, "Kr–C": 9.9, "Molière": 26.9}, "nuclear_stopping": {"C on Hg": {"energy_in_the_laboratory_eV": 106, "eV_Å²": {"r²SCAN": 32.1, "ZBL": 38.4}}, "Hg on C": {"energy_in_the_laboratory_eV": 1770, "eV_Å²": {"r²SCAN": 536.0, "ZBL": 642.0}}}}, {"energy_eV": 300, "area_Å²": {"r²SCAN": 1.7, "LDA": 1.69, "PBE0": 1.69, "ωB97M-V": 1.69, "Hartree–Fock": 1.7, "MP2": 1.7, "CCSD(T)": 1.7, "ZBL": 1.92, "Kr–C": 1.78, "Molière": 2.11}, "formulas'_errors_in_%_of_r²SCAN's_area": {"ZBL": 13.4, "Kr–C": 5.2, "Molière": 24.6}, "nuclear_stopping": {"C on Hg": {"energy_in_the_laboratory_eV": 318, "eV_Å²": {"r²SCAN": 57.5, "ZBL": 65.2}}, "Hg on C": {"energy_in_the_laboratory_eV": 5310, "eV_Å²": {"r²SCAN": 960.0, "ZBL": 1090.0}}}}, {"energy_eV": 1000, "area_Å²": {"r²SCAN": 0.856, "LDA": 0.853, "PBE0": 0.856, "ωB97M-V": 0.856, "Hartree–Fock": 0.856, "MP2": 0.857, "CCSD(T)": 0.857, "ZBL": 0.933, "Kr–C": 0.873, "Molière": 1.02}, "formulas'_errors_in_%_of_r²SCAN's_area": {"ZBL": 9.0, "Kr–C": 2.0, "Molière": 19.1}, "nuclear_stopping": {"C on Hg": {"energy_in_the_laboratory_eV": 1060, "eV_Å²": {"r²SCAN": 96.7, "ZBL": 105.0}}, "Hg on C": {"energy_in_the_laboratory_eV": 17701, "eV_Å²": {"r²SCAN": 1620.0, "ZBL": 1760.0}}}}, {"energy_eV": 3000, "area_Å²": {"r²SCAN": 0.397, "LDA": 0.396, "PBE0": 0.397, "ωB97M-V": 0.397, "Hartree–Fock": 0.397, "MP2": 0.398, "CCSD(T)": 0.397, "ZBL": 0.434, "Kr–C": 0.408, "Molière": 0.445}, "formulas'_errors_in_%_of_r²SCAN's_area": {"ZBL": 9.2, "Kr–C": 2.8, "Molière": 12.1}, "nuclear_stopping": {"C on Hg": {"energy_in_the_laboratory_eV": 3180, "eV_Å²": {"r²SCAN": 135.0, "ZBL": 147.0}}, "Hg on C": {"energy_in_the_laboratory_eV": 53102, "eV_Å²": {"r²SCAN": 2250.0, "ZBL": 2450.0}}}}]}, "electronic_states": {"about": "In r²SCAN. The screening is the energy as a share of the bare nuclei's repulsion. The spin is the excess of electrons with one spin over those with the other, or 2S. Where S² is well over S(S + 1), the determinant mixes several spin states, and its spin needn't be the true ground state's. Other methods' spins are given where their lowest configuration's differs. A dipole is positive if the second atom's end is. The next configuration's energy is over the lowest's, and is given only where one that was run lies within 1 eV. It has to differ in its numbers of σ, π, δ or φ electrons, or of doubly filled orbitals.", "values": [{"distance_Å": 0.2, "screening": 0.219, "electrons": "30 σ, 36 π, 16 δ, 4 φ", "spin": 0, "S²": 0.0, "highest_filled_level_eV": -6.85, "dipole_D": 0.14, "starts_tried": 4}, {"distance_Å": 0.25, "screening": 0.17, "electrons": "30 σ, 36 π, 16 δ, 4 φ", "spin": 0, "S²": 0.0, "highest_filled_level_eV": -6.76, "dipole_D": -0.14, "starts_tried": 5}, {"distance_Å": 0.3, "screening": 0.133, "electrons": "30 σ, 36 π, 16 δ, 4 φ", "spin": 0, "S²": 0.0, "highest_filled_level_eV": -6.34, "dipole_D": -0.29, "starts_tried": 5}, {"distance_Å": 0.35, "screening": 0.105, "electrons": "30 σ, 36 π, 16 δ, 4 φ", "spin": 0, "S²": 0.0, "highest_filled_level_eV": -6.0, "dipole_D": 0.04, "starts_tried": 7}, {"distance_Å": 0.4, "screening": 0.0839, "electrons": "30 σ, 36 π, 16 δ, 4 φ", "spin": 0, "S²": 0.0, "highest_filled_level_eV": -5.84, "dipole_D": 0.3, "starts_tried": 7}, {"distance_Å": 0.45, "screening": 0.0681, "electrons": "30 σ, 36 π, 16 δ, 4 φ", "spin": 0, "S²": 0.0, "highest_filled_level_eV": -5.73, "dipole_D": 0.43, "next_configuration_eV": 0.54, "starts_tried": 8}, {"distance_Å": 0.5, "screening": 0.0558, "electrons": "31 σ, 35 π, 16 δ, 4 φ", "spin": 2, "S²": 2.01, "highest_filled_level_eV": -5.06, "dipole_D": -1.46, "starts_tried": 11}, {"distance_Å": 0.6, "screening": 0.0377, "electrons": "32 σ, 34 π, 16 δ, 4 φ", "spin": 2, "S²": 2.01, "highest_filled_level_eV": -5.55, "dipole_D": -3.24, "starts_tried": 11}, {"distance_Å": 0.7, "screening": 0.0252, "electrons": "32 σ, 34 π, 16 δ, 4 φ", "spin": 2, "S²": 2.01, "highest_filled_level_eV": -5.23, "dipole_D": -2.22, "starts_tried": 10}, {"distance_Å": 0.8, "screening": 0.0169, "electrons": "32 σ, 34 π, 16 δ, 4 φ", "spin": 2, "S²": 2.01, "highest_filled_level_eV": -5.17, "dipole_D": -1.68, "starts_tried": 10}, {"distance_Å": 0.9, "screening": 0.0115, "electrons": "32 σ, 34 π, 16 δ, 4 φ", "spin": 2, "S²": 2.01, "highest_filled_level_eV": -5.19, "dipole_D": -1.13, "starts_tried": 10}, {"distance_Å": 1.0, "screening": 0.00787, "electrons": "32 σ, 34 π, 16 δ, 4 φ", "spin": 2, "S²": 2.01, "highest_filled_level_eV": -5.27, "dipole_D": -0.49, "next_configuration_eV": 0.97, "starts_tried": 10}, {"distance_Å": 1.1, "screening": 0.00536, "electrons": "32 σ, 34 π, 16 δ, 4 φ", "spin": 2, "S²": 2.01, "highest_filled_level_eV": -5.38, "dipole_D": 0.2, "next_configuration_eV": 0.97, "starts_tried": 10}, {"distance_Å": 1.2, "screening": 0.00359, "electrons": "32 σ, 34 π, 16 δ, 4 φ", "spin": 2, "S²": 2.01, "highest_filled_level_eV": -5.5, "dipole_D": 0.84, "starts_tried": 10}, {"distance_Å": 1.3, "screening": 0.00233, "electrons": "32 σ, 34 π, 16 δ, 4 φ", "spin": 2, "S²": 2.01, "highest_filled_level_eV": -5.6, "dipole_D": 1.38, "starts_tried": 12}, {"distance_Å": 1.4, "screening": 0.00144, "electrons": "32 σ, 34 π, 16 δ, 4 φ", "spin": 2, "S²": 2.01, "highest_filled_level_eV": -5.68, "dipole_D": 1.81, "starts_tried": 12}, {"distance_Å": 1.5, "screening": 0.000818, "electrons": "32 σ, 34 π, 16 δ, 4 φ", "spin": 2, "S²": 2.01, "highest_filled_level_eV": -5.72, "dipole_D": 2.12, "starts_tried": 13}, {"distance_Å": 1.6, "screening": 0.00039, "electrons": "32 σ, 34 π, 16 δ, 4 φ", "spin": 2, "S²": 2.01, "highest_filled_level_eV": -5.74, "dipole_D": 2.35, "starts_tried": 13}, {"distance_Å": 1.8, "screening": -8.37e-05, "electrons": "32 σ, 34 π, 16 δ, 4 φ", "spin": 2, "S²": 2.01, "highest_filled_level_eV": -5.75, "dipole_D": 2.56, "starts_tried": 11}, {"distance_Å": 2.0, "screening": -0.000265, "electrons": "32 σ, 34 π, 16 δ, 4 φ", "spin": 2, "S²": 2.02, "highest_filled_level_eV": -5.73, "dipole_D": 2.58, "starts_tried": 11}]}, "convergence_with_the_basis": [{"distance_Å": 0.3, "r²SCAN_eV": {"double_zeta": 3087.7, "triple_zeta": 3073.5, "quadruple_zeta": 3071.7}, "triple_over_quadruple_in_%": 0.1}, {"distance_Å": 0.7, "r²SCAN_eV": {"double_zeta": 253.6, "triple_zeta": 249.0, "quadruple_zeta": 248.2}, "triple_over_quadruple_in_%": 0.3}, {"distance_Å": 1.1, "r²SCAN_eV": {"double_zeta": 35.05, "triple_zeta": 33.69, "quadruple_zeta": 33.49}, "triple_over_quadruple_in_%": 0.6}, {"distance_Å": 1.5, "r²SCAN_eV": {"double_zeta": 4.043, "triple_zeta": 3.769, "quadruple_zeta": 3.731}, "triple_over_quadruple_in_%": 1.0}], "against_VASP": {"about": "How close VASP's PAW files can come. These are other runs than those above: r²SCAN without spin and with Fermi smearing of 0.3 eV, for the pair and its atoms, so that both codes treat spin and occupations alike. The values are free energies. VASP had its PBE-made files, a cubic box of 11 Å and the stated cutoff. Its error is against PySCF with all electrons, and includes those of its frozen cores, its overlapping spheres, its cutoff and its box, and that of PySCF's basis. The box's reached 3.5% in tests with Cs, at 3 eV. VASP's error is given as a percentage only where the all-electron repulsion is over 3 eV. A null is a run that didn't converge or finish, as VASP's may not where its spheres overlap far.", "values": [{"distance_Å": 0.8, "all_electrons_eV": 145.5, "VASP_eV": {"C and Hg at 400 eV": 145.9, "C_h_GW and Hg_sv_GW at 900 eV": 132.1}, "error_in_%": {"C and Hg at 400 eV": 0.3, "C_h_GW and Hg_sv_GW at 900 eV": -9.2}}, {"distance_Å": 0.9, "all_electrons_eV": 87.41, "VASP_eV": {"C and Hg at 400 eV": 94.6, "C_h_GW and Hg_sv_GW at 900 eV": 83.79}, "error_in_%": {"C and Hg at 400 eV": 8.2, "C_h_GW and Hg_sv_GW at 900 eV": -4.1}}, {"distance_Å": 1.0, "all_electrons_eV": 53.38, "VASP_eV": {"C and Hg at 400 eV": 60.33, "C_h_GW and Hg_sv_GW at 900 eV": 53.08}, "error_in_%": {"C and Hg at 400 eV": 13.0, "C_h_GW and Hg_sv_GW at 900 eV": -0.5}}, {"distance_Å": 1.1, "all_electrons_eV": 32.65, "VASP_eV": {"C and Hg at 400 eV": 37.64, "C_h_GW and Hg_sv_GW at 900 eV": 33.09}, "error_in_%": {"C and Hg at 400 eV": 15.3, "C_h_GW and Hg_sv_GW at 900 eV": 1.3}}, {"distance_Å": 1.2, "all_electrons_eV": 19.69, "VASP_eV": {"C and Hg at 400 eV": 22.84, "C_h_GW and Hg_sv_GW at 900 eV": 20.05}, "error_in_%": {"C and Hg at 400 eV": 16.0, "C_h_GW and Hg_sv_GW at 900 eV": 1.9}}, {"distance_Å": 1.3, "all_electrons_eV": 11.48, "VASP_eV": {"C and Hg at 400 eV": 13.35, "C_h_GW and Hg_sv_GW at 900 eV": 11.67}, "error_in_%": {"C and Hg at 400 eV": 16.3, "C_h_GW and Hg_sv_GW at 900 eV": 1.7}}, {"distance_Å": 1.4, "all_electrons_eV": 6.291, "VASP_eV": {"C and Hg at 400 eV": 7.383, "C_h_GW and Hg_sv_GW at 900 eV": 6.387}, "error_in_%": {"C and Hg at 400 eV": 17.4, "C_h_GW and Hg_sv_GW at 900 eV": 1.5}}, {"distance_Å": 1.5, "all_electrons_eV": 3.054, "VASP_eV": {"C and Hg at 400 eV": 3.7, "C_h_GW and Hg_sv_GW at 900 eV": 3.108}, "error_in_%": {"C and Hg at 400 eV": 21.2, "C_h_GW and Hg_sv_GW at 900 eV": 1.8}}, {"distance_Å": 1.6, "all_electrons_eV": 1.078, "VASP_eV": {"C and Hg at 400 eV": 1.474, "C_h_GW and Hg_sv_GW at 900 eV": 1.117}}, {"distance_Å": 1.8, "all_electrons_eV": -0.728, "VASP_eV": {"C and Hg at 400 eV": -0.561, "C_h_GW and Hg_sv_GW at 900 eV": -0.698}}, {"distance_Å": 2.0, "all_electrons_eV": -1.166, "VASP_eV": {"C and Hg at 400 eV": -1.087, "C_h_GW and Hg_sv_GW at 900 eV": -1.142}}]}, "run_times": ["a free atom's levels in PySCF, in r²SCAN and then Hartree–Fock, to choose its frozen core, 2 runs (1 atoms): 2 to 8 s each on 16 vCPUs (AMD EPYC).", "all-electron runs of a free atom in PySCF: a search of its configurations in r²SCAN, and then LDA, PBE0, ωB97M-V, Hartree–Fock, MP2 and CCSD(T), 2 runs (1 atoms): 6 to 48 s each on 16 vCPUs (AMD EPYC, Intel Xeon).", "all-electron runs of the pair at each distance in PySCF: a search of its configurations in r²SCAN, and then LDA, PBE0, ωB97M-V, Hartree–Fock, MP2 and CCSD(T) (2 atoms): 1,502 s on 32 vCPUs (Intel Xeon).", "a search of the pair's configurations, in all-electron Hartree–Fock in PySCF (2 atoms): 922 s on 16 vCPUs (AMD EPYC).", "all-electron r²SCAN single points without spin in PySCF, of the pair and its atoms (2 atoms): 133 s on 16 vCPUs (Intel Xeon)."]}